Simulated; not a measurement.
{"formula": "C7H7IO2", "space_group": "P2_1", "property": "relaxed structure and formation energy", "method": {"name": "r²SCAN+rVV10", "program": "dft", "known_error": "On molecular and organic crystals with hydrogen in our tests, none with a Hubbard U, it put 14 formation energies 0.1 eV per atom below their measured enthalpies, and made volumes 5% too small, on average. Its competing phases and elements may have used any of our builds. Put on one zero, their energies agreed within 0.13 meV per atom in nine of ten, but about one magnetic run in fifty ended in another state."}, "notes": ["The values with spin–orbit coupling rest on a further run, with no atom moved. All the others leave it out.", "The hull is built from a list of measured and predicted phases of these elements, in the same method. Most of those were relaxed by a learned potential and then loosely by DFT, which in a few left the potential's cell as it was.", "The formation energy leaves out zero-point energy, which matters with so much hydrogen.", "The cohesive energy is relative to free atoms, and not to free molecules.", "An organic compound can lie far above the hull and still keep, since its bonds change only over high barriers.", "The groups are judged by their atoms' distances, and leave out bonds to metals.", "A label such as C1 counts that element's sites, in the structure's order.", "The formation energy is relative to graphite, H₂ molecules, O₂ molecules and solid I₂.", "Our list of phases has no other structure of this formula, so none was compared.", "In a crystal of molecules, the gap in r²SCAN+rVV10 was typically 35 to 45% narrower than by G₀W₀ in our tests."], "values": {"formation_energy_eV_per_atom": -0.197, "energy_above_hull_meV_per_atom": 245, "cohesive_energy_eV_per_atom": 4.75, "band_gap_eV": 2.38, "gap_is_direct": false, "least_direct_gap_eV": 2.4, "density_g_per_cm3": 2.28, "volume_Å3_per_atom": 10.73, "magnetic_order": "none", "formation_energy_with_spin_orbit_eV_per_atom": -0.196, "band_gap_with_spin_orbit_eV": 2.3, "least_direct_gap_with_spin_orbit_eV": 2.33, "covalent_groups_of_non_metals_per_formula_unit": {"C7H7IO2": 1}, "dimensions_of_bonding": 0, "is_polar": true, "nearest_neighbours_Å": {"C–H": 1.08, "C–O": 1.21, "C–C": 1.34, "C–I": 2.09}, "neighbours": {"C1 and C2": "1 O at 1.21 to 1.22 Å and 2 C at 1.48 to 1.51 Å", "C3": "2 C at 1.34 and 1.49 Å (122° apart) and 1 I at 2.09 Å", "C4": "1 H at 1.08 Å and 2 C at 1.34 and 1.48 Å (C–C–C 122°)", "C5": "1 H at 1.10 Å and 3 C (1 at 1.51, 1 at 1.52 and 1 at 1.53 Å)", "C6": "2 H at 1.09 and 1.10 Å (109° apart) and 2 C at 1.50 and 1.53 Å (C–C–C 114°)", "C7": "3 H at 1.09 Å and 1 C at 1.52 Å", "H1, H2, H3, H4, H5, H6 and H7": "1 C at 1.08 to 1.10 Å", "O1 and O2": "1 C at 1.21 to 1.22 Å", "I": "1 C at 2.09 Å"}, "lowest_mixture_of_other_formulas": [{"formula": "(H3O)I·2H2O", "space_group": "Cc", "share_of_atoms": 0.431, "formation_energy_eV_per_atom": -0.923, "structure_is_by_analogy": true}, {"formula": "C", "share_of_atoms": 0.378}, {"formula": "CH4", "space_group": "I-43m", "share_of_atoms": 0.172, "formation_energy_eV_per_atom": -0.258, "structure_is_from": "the Materials Project"}, {"formula": "I2", "share_of_atoms": 0.02}], "energy_above_that_mixture_meV_per_atom": 245}, "measured": ["Measured at 100 K: a = 7.588 Å, b = 5.816 Å, c = 8.891 Å and β = 101.97° (Guo et al., Journal of the American Chemical Society, 2011; COD 4101607). The relaxed volume is 4.9% smaller. In the measured cell, the relaxed fractional coordinates put every atom but H within 0.09 Å of its measured place, and every H within 0.21 Å. A measured place of H is often rough, above all where it was found with X-rays, which hardly see H and put it too near the atom that it is bonded to.", "Measured: volume 11.29 Å³/atom (100 K, diffraction)."], "structure": {"cell": {"a": 7.428, "b": 5.745, "c": 8.747, "beta": 102.15}, "sites": [["C", "2a", 0.0101, 0, 0.166], ["C", "2a", 0.0504, 0.9369, 0.6795], ["C", "2a", 0.1358, 0.3572, 0.3063], ["C", "2a", 0.1625, 0.1593, 0.233], ["C", "2a", 0.1768, 0.5524, 0.8013], ["C", "2a", 0.2066, 0.8136, 0.7854], ["C", "2a", 0.3326, 0.4403, 0.9186], ["H", "2a", 0.1704, 0.4728, 0.6858], ["H", "2a", 0.2176, 0.8925, 0.9013], ["H", "2a", 0.2983, 0.1035, 0.221], ["H", "2a", 0.3081, 0.2547, 0.9292], ["H", "2a", 0.3328, 0.8501, 0.7446], ["H", "2a", 0.3457, 0.5204, 0.0338], ["H", "2a", 0.4628, 0.4613, 0.8809], ["O", "2a", 0.0414, 0.8266, 0.095], ["O", "2a", 0.0728, 0.0953, 0.5934], ["I", "2a", 0.3532, 0.5757, 0.4095]], "relaxed_in": "r²SCAN+rVV10", "before_relaxation": {"source": "a measured one from the Crystallography Open Database", "space_group": "P2_1", "cell": {"a": 7.588, "b": 5.816, "c": 8.891, "beta": 101.97}, "sites": [["C", "2a", 0.0093, 0, 0.1681], ["C", "2a", 0.044, 0.9325, 0.6778], ["C", "2a", 0.1385, 0.3513, 0.3068], ["C", "2a", 0.1615, 0.1547, 0.2337], ["C", "2a", 0.1726, 0.5554, 0.7963], ["C", "2a", 0.1995, 0.8141, 0.7814], ["C", "2a", 0.3284, 0.445, 0.9111], ["H", "2a", 0.1739, 0.4865, 0.6935], ["H", "2a", 0.2182, 0.8845, 0.8849], ["H", "2a", 0.2796, 0.1133, 0.2237], ["H", "2a", 0.3018, 0.2822, 0.924], ["H", "2a", 0.31, 0.8404, 0.741], ["H", "2a", 0.3432, 0.5236, 0.0105], ["H", "2a", 0.4397, 0.4588, 0.8723], ["O", "2a", 0.0361, 0.831, 0.0936], ["O", "2a", 0.0619, 0.0898, 0.5922], ["I", "2a", 0.3543, 0.5614, 0.406]]}}, "notes_on_the_results": {"notes": ["DFT reaches this structure both by itself and after a learned potential has taken the relaxation's first steps. No distortion of lower symmetry was looked for, except any that an order of spins or orbitals brings, so the crystal may be unstable against one.", "The strongest bonds, judged by their lengths, form separate C₇H₇O₂I groups, and the shortest contact between those is H–H at 2.19 Å. Between atoms other than H it is C–O at 2.92 Å.", "No moments survive from a start with parallel spins.", "The band gap is indirect, from a point near k = (0, 0.33, 0) to a point near k = (0.36, 0.46, −0.43). The least direct gap lies at a point near k = (0, 0.4, 0). Here k is in the reciprocal axes of the conventional cell."]}, "run_times": {"relaxation_and_ground_state": ["The learned potential PET-MAD, first guess at the structure, which DFT may not use (34 atoms): 35 s on 4 vCPUs (AMD EPYC).", "r²SCAN+rVV10 single point, 2 runs (34 atoms, 24 k-points, spin-polarised): 6 to 16 s each on 16 vCPUs.", "r²SCAN+rVV10 single point (34 atoms, 18 k-points): 21 s on 4 vCPUs (Intel Xeon).", "r²SCAN+rVV10 relaxation, 5 runs (34 atoms): from 5 s (24 k-points, 2 steps) to 41 s (24 k-points, 15 steps) on 16 vCPUs, summing to 94 s.", "r²SCAN+rVV10 single point with band energies, 3 runs (34 atoms, 24 k-points): from 5 s (bands at 24 k-points) to 33 s (bands at 85 k-points) on 16 vCPUs, summing to 64 s.", "r²SCAN+rVV10+SOC single point with band energies (34 atoms, 18 k-points, bands at 16 k-points): 32 s on 16 vCPUs (Intel Xeon).", "Together these used 60 vCPU-minutes."]}}